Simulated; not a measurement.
{"material": "amorphous W₇₀N₃₀", "nominal_atomic_percent": {"N": 30, "W": 70}, "how_its_cells_were_made": "The learned potential PET-MAD-S 1.6 cooled 6 melts of about 100 atoms (starting temperature 4200 to 4500 K) at 92 to 99 K/ps, with its pressure corrected to DFT's, to 45% of their starting temperature, and then to 300 K in a few ps. VASP, in r²SCAN at one k-point, without spin, then relaxed each glass's atoms and volume at 0 K. Springs keep nitrogen atoms from pairing while a cell is hot, so a real melt might lose that nitrogen as gas. So fast a quench leaves more disorder than a real glass has, and the composition may really crystallise or unmix.", "cell": "Number 2 of 6. One cell's values scatter about the glass's.", "atoms_in_the_cell": {"N": 30, "W": 70}, "structure": {"method": "A learned potential's quench, relaxed in r²SCAN by VASP.", "cubic_cell_side_angstrom": 11.036, "positions_angstrom": {"N": [[4.14, 0.22, 3.3], [7.08, 4.21, 1.01], [2.32, 1.2, 8.36], [6.5, 9.58, 8.68], [8.59, 1.23, 6.56], [6.96, 6.72, 8.81], [3.62, 3.39, 6.73], [0.01, 10.56, 4.17], [8.71, 6.24, 4.1], [6.15, 1.54, 9.4], [8.89, 2.65, 2.97], [4.42, 5.4, 0.77], [9.72, 8.02, 10.28], [2.77, 0.26, 0.06], [5.02, 3.72, 8.8], [9.63, 6.93, 7.91], [7.3, 7.57, 6.19], [0.48, 1.52, 10.59], [4.14, 2.36, 1.24], [8.72, 9.22, 4.51], [2.71, 8.7, 10.5], [1.53, 1.3, 2.64], [0.25, 2.81, 4.53], [2.71, 1.34, 5.14], [0.21, 0.63, 6.69], [10.02, 0.37, 1.49], [10.69, 4.84, 2.61], [9.77, 0.3, 8.99], [5.83, 2.16, 5.44], [8.93, 9.46, 7.29]], "W": [[9.55, 5.16, 6.88], [2.37, 10.38, 9.24], [2.21, 10.64, 3.79], [5.16, 4.06, 2.36], [10.28, 2.44, 6.21], [6.92, 2.71, 3.76], [1.07, 3.39, 2.45], [7.31, 5.69, 5.47], [5.4, 2.03, 7.49], [5.87, 8.07, 10.0], [0.35, 1.52, 8.61], [2.87, 5.1, 3.5], [2.97, 3.89, 0.69], [10.16, 6.02, 9.74], [2.68, 7.73, 3.13], [8.04, 1.47, 8.52], [9.39, 4.06, 1.16], [0.72, 8.81, 5.0], [0.96, 6.08, 5.33], [9.71, 9.67, 2.76], [5.84, 8.82, 5.58], [5.52, 0.84, 1.86], [4.55, 5.35, 9.78], [6.83, 10.76, 10.33], [0.65, 5.91, 1.11], [2.98, 3.08, 8.61], [3.24, 8.37, 5.8], [0.63, 4.15, 7.75], [5.47, 7.05, 1.54], [0.7, 7.21, 7.58], [10.48, 6.86, 3.3], [10.5, 1.32, 3.38], [0.46, 3.52, 10.62], [9.11, 3.76, 9.11], [1.08, 0.24, 1.01], [1.87, 5.54, 9.58], [2.04, 3.37, 5.37], [4.82, 9.34, 3.18], [4.26, 9.7, 0.42], [3.29, 7.64, 8.74], [7.63, 3.08, 6.29], [7.42, 5.46, 2.57], [8.98, 7.27, 1.04], [7.22, 10.56, 4.09], [0.75, 8.27, 10.02], [7.05, 2.59, 10.96], [7.07, 9.38, 1.43], [10.91, 9.93, 7.85], [3.0, 7.03, 0.53], [4.45, 1.2, 10.51], [8.32, 8.28, 8.87], [4.97, 6.51, 4.22], [6.67, 4.59, 8.14], [4.57, 9.7, 7.84], [9.38, 7.84, 6.06], [4.7, 0.28, 5.39], [7.47, 5.65, 10.6], [2.23, 10.92, 6.56], [9.62, 10.73, 5.63], [8.11, 0.98, 2.01], [9.38, 1.49, 10.74], [9.4, 4.24, 4.16], [5.47, 6.76, 7.26], [4.96, 4.05, 5.32], [9.45, 9.87, 0.06], [3.51, 2.19, 3.35], [7.51, 7.92, 3.49], [3.06, 5.54, 6.89], [7.09, 10.59, 7.06], [0.8, 8.72, 1.65]]}}, "density": {"method": "The volume that VASP's r²SCAN gave after the learned potential's quench.", "known_error": "Against 31 measured amorphous metals it was 3% high on average, and its root-mean-square error in a change was 9%.", "g_per_cm3": 16.4}, "resistivity": {"method": "Calculated by the Kubo–Greenwood formula, in r²SCAN without spin, by our plane-wave PAW DFT code, at 500 eV on a shifted 3×3×3 mesh. The formula's delta function is broadened to a half-width of 0.1 eV at 1/e of its height. The conductivity is averaged over the axes. The structure is VASP's relaxed one, with no thermal motion, so the temperature enters only by the Fermi function. Spin–orbit coupling, localisation beyond the cell, and a real sample's impurities, voids and surfaces are left out.", "known_error": "It narrowly missed our bar on 93 measured amorphous metals with under 40% of Mn, Fe and Co. It was about 10% low on average, and the root-mean-square error of the logarithm was 26% (32% among films), against 53% for one constant. By a split made afterwards, the 71 that are based on transition metals give 21% against 28%, with 83% of clearly different pairs in the right order, where our bar is 85%. All ten that measure over 300 µΩ cm came out at 0.4 to 0.7 of that. Only one of the 93 held nitrogen, and none was a boride or phosphide of an early transition metal.", "cautions": ["Some of these results are doubtful; see the notes after them."], "at_300_k_microohm_cm": 228.0, "at_other_broadenings_microohm_cm": {"0.05 eV": 246.0, "0.2 eV": 212.0, "0.4 eV": 190.0}, "notes_on_the_results": {"cautions": ["In this cell, the program found no broadening at which the conductivity is level at 300 K.", "The ten checked alloys that were calculated at over 200 µΩ cm came out at 0.5 to 1.4 of their measured values, and mostly too low."]}}, "density_of_states": {"method": "Our sums over the same levels, in r²SCAN without spin, by our plane-wave PAW DFT code, each broadened by exp(−x²/s²) with s = 0.15 eV, and counting both spins.", "known_error": "It wasn't checked against measurements. A measured Sommerfeld coefficient is larger than the bare one, by the electrons' coupling to vibrations and spins.", "at_the_fermi_level_per_ev_and_atom": 0.45}, "run_times": ["r²SCAN ground state and Kubo–Greenwood sums in our DFT code (100 atoms): 170 s on 16 vCPUs (AMD EPYC)."]}